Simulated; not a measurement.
{"formula": "Cs3Sc2NpTe6", "space_group": "C2/m", "property": "altermagnetism and spin splitting", "method": {"name": "r²SCAN+rVV10", "program": "dft", "known_error": "Its classing of a given order agreed with a second analysis for all 137 antiferromagnets in our tests, so it is as sure as the calculated order and structure."}, "notes": ["These values belong to the calculated collinear order, which may well not be the real one, and another order would have others.", "The values leave out spin–orbit coupling.", "The remaining notes are on the crystal's structure and ground state.", "A partly filled 5f shell has several states in r²SCAN, and a calculation can end in one that is up to 0.1 eV per atom above the lowest, with another gap and another ranking of the magnetic orders.", "The moments on neptunium are the spins alone, without the orbital moment, which opposes the spin and is usually as large or larger. The real moments on neptunium, and their order, may be quite different, or they may vanish.", "The ground state's band edges weren't searched for again with spin–orbit coupling, so its gap with that may be too wide. The ground state's two gaps alone don't show whether spin–orbit coupling has inverted the bands.", "With moments on an open 5f shell, the gap in r²SCAN+rVV10 was typically one to two thirds of HSE06's in our tests, both without spin–orbit coupling, which may narrow them.", "With spin–orbit coupling a gap in r²SCAN+rVV10 is usually too narrow, unless the bands are inverted, so it needn't be nearer the real one than the gap without.", "r²SCAN+rVV10 can choose the wrong magnetic order, or give one to a crystal that really has none."], "caution": "The crystal's structure or ground state is in some doubt; see the notes after the results.", "values": {"is_altermagnet": false, "largest_spin_moment_within_a_sphere_μB": 3.83}, "structure": {"cell": {"a": 7.654, "b": 13.271, "c": 9.184, "beta": 106.22}, "sites": [["Cs", "2a", 0, 0, 0], ["Cs", "4g", 0, 0.3396, 0], ["Sc", "4h", 0, 0.1674, 0.5], ["Np", "2d", 0, 0.5, 0.5], ["Te", "4i", 0.2104, 0, 0.6843], ["Te", "8j", 0.2377, 0.3244, 0.6871]], "relaxed_in": "r²SCAN+rVV10", "starting_structure": "a calculated one from the Alexandria database"}, "ground_state": {"method": "r²SCAN+rVV10", "program": "dft", "energy_above_hull_meV_per_atom": 0, "magnetic_order": "antiferromagnetic"}, "notes_on_the_results": {"notes": ["In the calculated order, spins are opposed in 2/3 of the Np–Np pairs at 7.66 Å and in all at 9.18 Å. The real crystal's pattern can be another.", "It isn't an altermagnet, since a translation takes one spin's atoms to the other's, which makes the two spins' bands the same at every k-point. None of the orders that were searched is one.", "The remaining notes are on the crystal's structure and ground state.", "In its magnetic order, a distortion strains the crystal by up to 0.2%, which is averaged out in the structure that is given."]}}